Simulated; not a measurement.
{"film": "amorphous In–Ga–Zn oxide (In:Ga:Zn = 2:1:1)", "defect": "one added H", "method": "Plane-wave PAW DFT in VASP 6.6.1, with the potentials In_d, Ga_d_GW, Zn, O and H, at 450 eV, in a periodic amorphous cell of about 72 metal atoms, made self-consistent at the one k-point (¼, ¼, ¼). Each run begins with a rough one in PBEsol, which in a charged cell gives a BRMIX warning, as it starts from neutral atoms. Every run is a single point at a structure that r²SCAN relaxed in our DFT code, in a cell that a learned potential had quenched. A defect's structure is a minimum from a search about one site. It needn't be the lowest there, nor its charge the stable one. The cell has one defect for about 100 O, and a uniform background cancels any charge. Its O are matched to the perfect film's by the least movement, which also names any vacant site, and a distance from the defect is from the nearest of that site and its H. r²SCAN and LAK are meta-GGAs, and HSE06 is a screened hybrid. A quadrupole coupling, as NMR sees it, is C_Q = eQV_zz/h, where V_zz is the largest principal value in size of the electric field gradient at the nucleus, with the atoms at rest and no spin. η is that tensor's asymmetry, from 0 to 1, and near 1 the sign of C_Q means little. Q is 2.85783 for ²H, −25.58 for ¹⁷O, 772 for ¹¹⁵In, 107 for ⁷¹Ga and 122 for ⁶⁷Zn, in mb (Pyykkö, Mol. Phys. 116, 1328, 2018), the last good to 8%. The cores are frozen, so their polarisation is left out. The atoms described are any H, any hydroxyl's O, the nearest metal to any H on metal and, where electrons are trapped, the nearby metal or pair of metals whose spheres gain most s electrons in r²SCAN. Beside an H, those must also match the metals that hold the electrons in our DFT code. If that leaves no O or no metal, the most changed one is added, which is that within 4 Å whose 1s level the defect moves most, up or down. In, Ga and Zn count as bonded to O within 2.65, 2.35 and 2.5 Å, and to H within 2.45, 2.2 and 2.25, and H to O within 1.3.", "film's_making": "The film is modelled by 8 cubic, periodic and stoichiometric cells of 171 atoms, with no surface and no hydrogen of their own. A learned potential cooled each from a melt, at 10 K/ps from 1,900 to 700 K, at no pressure. r²SCAN relaxed the cells to zero pressure, though a cube keeps a shear stress of about 1 GPa, and aged them: it put a vacancy (neutral, and +2) or a proton at each O, or a hydride beside each metal atom, relaxed, undid that and relaxed again, and kept any form that was over 0.04 eV lower with no O–O or metal–metal bond. A wider search can still find lower ones. A sputtered or ALD film isn't made so, and its structure may differ.", "known_errors": "Against PySCF's r²SCAN with all electrons in 11 small molecules, the gradients at In, Ga and Zn were on average 10 to 12% too small with the usual potentials, and 2 to 4% with semicore ones, which free the next s and p shells. With either they were about 4% too small at O, and 3% too large at H. In four cells of amorphous InGaZnO₄, semicore potentials raised In's by 10%, Ga's by 9% and Zn's by 4%. No value here is corrected for that. In five defects' cells with the usual potentials, a cutoff of 600 eV or four k-points moved an element's in r²SCAN by under 1% on average. No larger cell was tried, and no second code has repeated a film.", "lab_check": "Against seven measured couplings of Zn, Ga and O in crystalline oxides and hydroxides, r²SCAN's median miss was 20%, which misses our bar of 15%, LAK's 20% and HSE06's 18%. r²SCAN's were 20 to 26% too small at three Ga, 43% at the one Zn, and up to 17% too large at three O. With semicore potentials, which we tried afterwards, its median miss was 18%. We found none at In or H, or in a film.", "series": "Quadrupole couplings: added H atoms in amorphous In–Ga–Zn oxide (In:Ga:Zn = 2:1:1)", "cell": {"name": "cell 1, site 85", "atoms_with_no_defect": "In36 Ga18 Zn18 O99", "side_Å": 13.07, "film's_density_g/cm³": 6.1}, "charge": "−1", "hydrogen_is": "a hydroxyl", "atoms_within_4_Å_of_the_defect_or_described_below,_by_their_numbers_in_this_cell,_xyz_in_Å": "H 171: 0.00 0.00 0.00; O 86: 0.59 -0.07 -0.76; O 114: -1.90 -0.33 0.86; Zn 54: 0.89 -1.99 -1.06; O 80: 0.11 -2.58 0.65; O 162: -1.90 0.16 -2.17; Ga 45: -1.61 -2.17 1.03; In 23: -1.48 2.10 -1.34; In 1: 2.77 0.37 -0.77; O 85: 2.29 1.57 0.84; In 24: -1.57 1.13 2.34; O 72: -0.07 -0.11 3.23; In 19: 0.72 3.20 0.23; O 147: 0.12 2.53 2.20; O 170: 2.45 -1.29 -2.01; In 26: -3.35 -0.45 -0.76; In 27: 1.59 1.29 2.97; O 116: -2.27 2.85 1.22; In 13: -0.78 -0.11 -3.86; O 160: -3.02 -2.54 -0.12; O 93: -0.37 2.04 -3.41", "about_this_form": ["A wider search in r²SCAN has since found a lower form at this site and charge.", "In r²SCAN this form's highest filled level lies over the conduction edge or within 0.3 eV of it, so in a larger cell the band may take its electrons.", "Its H is bonded as at charge +1, and metals nearby trap the two further electrons. Except in Ga-rich films with no In, such forms nearly always lie over their site's form at +1 in HSE06, even with the Fermi level at the conduction edge."], "nuclei": [{"nucleus": "²H of atom 171", "is": "a hydroxyl's H", "neighbours_(and_how_many_O_each_metal_has)": "nearest O at 0.968 and 2.11 Å; its O has Zn at 1.96 Å (4 O), In at 2.22 Å (6 O)", "C_Q_MHz": {"r²SCAN": 0.291, "LAK": 0.292, "HSE06": 0.293}, "η": {"r²SCAN": 0.04, "LAK": 0.04, "HSE06": 0.03}}, {"nucleus": "¹⁷O of atom 86", "is": "a hydroxyl's O", "neighbours_(and_how_many_O_each_metal_has)": "Zn at 1.96 Å (4 O), In at 2.22 Å (6 O); H at 0.968 Å", "from_the_defect_Å": 0.97, "in_the_perfect_film": "Ga at 1.97 Å (5 O), In at 2.03 Å (5 O), In at 2.07 Å (6 O)", "moved_from_there_Å": 2.28, "in_the_perfect_film_in_r²SCAN": {"C_Q_MHz": 4.16, "η": 0.31}, "C_Q_MHz": {"r²SCAN": -6.38, "LAK": -6.62, "HSE06": -6.49}, "η": {"r²SCAN": 0.39, "LAK": 0.34, "HSE06": 0.4}}, {"nucleus": "¹¹⁵In of atom 23", "is": "a metal with a share of the trapped electrons", "neighbours": "O at 2.16, 2.27, 2.35 and 2.45 Å; nearest metal In at 2.91 Å", "from_the_defect_Å": 2.9, "in_the_perfect_film": "O at 2.07, 2.15, 2.19, 2.23, 2.35 and 2.51 Å; nearest metal In at 3.12 Å", "moved_from_there_Å": 0.26, "s_electrons_gained_in_r²SCAN": 0.16, "in_the_perfect_film_in_r²SCAN": {"C_Q_MHz": 224, "η": 0.93}, "C_Q_MHz": {"r²SCAN": -296, "LAK": -307, "HSE06": -318}, "η": {"r²SCAN": 0.34, "LAK": 0.33, "HSE06": 0.33}}, {"nucleus": "¹¹⁵In of atom 19", "is": "a metal with a share of the trapped electrons", "neighbours": "O at 2.10, 2.17, 2.24 and 2.35 Å; nearest metal In at 2.91 Å", "from_the_defect_Å": 3.29, "in_the_perfect_film": "O at 2.03, 2.07, 2.10, 2.12 and 2.31 Å; nearest metal Ga at 3.04 Å", "moved_from_there_Å": 0.35, "s_electrons_gained_in_r²SCAN": 0.08, "in_the_perfect_film_in_r²SCAN": {"C_Q_MHz": -118, "η": 0.66}, "C_Q_MHz": {"r²SCAN": -114, "LAK": -130, "HSE06": -125}, "η": {"r²SCAN": 0.64, "LAK": 0.56, "HSE06": 0.61}}], "other_atoms_within_4_Å": {"columns": "the atom (and its neighbours), its distance from the defect in Å, C_Q in MHz in the perfect film in r²SCAN, the same here in r²SCAN, LAK and HSE06, and η here in r²SCAN", "rows": ["O 114 (In2Ga) 2.11 5.07 4.38 4.03 4.63 0.30", "Zn 54 (4 O, was 3 O) 2.42 57.3 49.4 50.4 49.9 0.13", "O 80 (InGaZn) 2.66 5.57 5.61 5.17 5.82 0.30", "O 162 (In3) 2.89 -5.16 6.37 5.93 6.68 0.84", "Ga 45 (4 O) 2.90 -15.0 -16.8 -16.7 -17.4 0.59", "In 1 (6 O, was 5 O) 2.90 -274 -307 -306 -326 0.10", "O 85 (In3Ga) 2.91 -2.65 1.82 1.76 1.95 0.88", "In 24 (6 O) 3.03 207 199 197 209 0.02", "O 72 (In3) 3.23 -3.93 4.43 4.07 4.71 0.92", "O 147 (In4) 3.36 2.88 2.07 1.80 2.30 0.70", "O 170 (In2Zn) 3.42 4.76 2.33 2.12 2.46 0.71", "In 26 (6 O) 3.46 122 110 108 116 0.30", "In 27 (6 O) 3.60 204 225 221 238 0.68", "O 116 (In2Zn, was In3Zn) 3.84 -3.45 -3.00 -2.84 -3.16 0.92", "In 13 (5 O) 3.94 -250 -320 -317 -341 0.17", "O 160 (In2GaZn) 3.95 2.12 1.99 -1.83 2.22 0.95", "O 93 (In3Ga) 3.99 3.66 3.31 -3.23 3.45 0.99"]}, "run_times": ["r²SCAN ground state, with core levels and field gradients, in VASP, 2 runs (171 to 172 atoms): 571 to 657 s each on 16 vCPUs (AMD EPYC, Intel Xeon).", "LAK ground state, with core levels and field gradients, in VASP (172 atoms): 729 s on 16 vCPUs (AMD EPYC).", "HSE06 ground state, with core levels and field gradients, in VASP (172 atoms): 3,295 s on 16 vCPUs (AMD EPYC)."]}